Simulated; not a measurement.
{"formula": "InNbF6", "space_group": "R-3m", "property": "spin–orbit splittings at the band edges", "method": {"name": "r²SCAN with spin–orbit coupling", "program": "dft", "known_error": "In our tests on 11 semiconductors with no atom heavier than tellurium, r²SCAN's split-off energies were typically 5% under the measured ones (in Carrier and Wei, arXiv:cond-mat/0403409), while its gaps are usually too narrow, and its spin splittings have had only one test against measurement (Sakano et al., arXiv:1205.3005)."}, "notes": ["The bands, and so the gap, were made self-consistent with spin–orbit coupling, with no atom moved.", "The crystal has an inversion, which with time reversal keeps every level twofold, so no band's spins are split.", "Coordinates of k are in the reciprocal axes of the conventional cell.", "The remaining notes are on the crystal's structure and ground state.", "The gap of a halide in r²SCAN is typically 25 to 35% too narrow, by our tests."], "values": {"r²SCAN_gap_without_the_coupling_eV": 3.13, "r²SCAN_gap_with_the_coupling_eV": 3.1, "valence_top_at": "zone-boundary point k = (0, 1, 0.5)", "conduction_bottom_at": "zone-boundary point k = (0, 1, 0.5)", "valence_spin_splitting_meV": 0, "valence_spin_splitting_coefficient_α_eV_Å": 0, "conduction_split_off_energy_eV": 0.13, "conduction_spin_splitting_meV": 0, "conduction_spin_splitting_coefficient_α_eV_Å": 0}, "structure": {"cell": {"a": 7.692, "c": 7.878}, "sites": [["In", "3a", 0, 0, 0], ["Nb", "3b", 0, 0, 0.5], ["F", "18h", 0.1157, 0.8843, 0.6424]], "relaxed_in": "r²SCAN", "starting_structure": "a calculated one from the Alexandria database"}, "ground_state": {"method": "r²SCAN", "program": "dft", "energy_above_hull_meV_per_atom": 10, "magnetic_order": "none"}, "notes_on_the_results": {"notes": ["Without the coupling, the conduction edge at the zone-boundary point k = (0, 1, 0.5) has three levels within 119 meV. With it, the second pair of levels there lies 103 meV higher than the first, and the third 210 meV higher. That fits one threefold level which the crystal field has split, with a split-off energy of 133 meV, though the levels' orbitals weren't examined.", "Without the coupling, the valence edge isn't a threefold level that lies clear of the other bands, so it gets no split-off energy.", "The remaining notes are on the crystal's structure and ground state.", "The crystal lies 10 meV per atom above another structure of this formula, one from our own calculations in space group P2/c."]}, "run_times": {"this_property": ["r²SCAN+SOC single point with band energies (8 atoms, 80 k-points, with a search for the band edges over many further k-points): 9 s on 16 vCPUs (AMD EPYC)."]}}